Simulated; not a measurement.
{"formula": "NaSmSe2", "space_group": "R-3m", "property": "point defect", "of": {"defect": "Sm vacancy"}, "method": {"name": "r²SCAN+rVV10 supercell at one k-point, searched from several starting structures in PBEsol, corrected for its size, and set against HSE06's band edges", "program": "VASP 6.6.1, with our DFT code for the band edges and the permittivity, and pydefect 0.10.1 for the correction", "known_error": "This sort of defect wasn't checked systematically, but donors' levels deeper than 0.1 eV were 0.4 eV from measured ones on average, and anion vacancies' 0.6 eV, and localised holes were up to 0.8 eV too deep; formation energies were 0.5 eV off for Schottky and Frenkel pairs, nearly all in halides, and a like calculation of neutral oxygen vacancies was 0.8 eV off."}, "notes": ["Charges from +3 to −3 were calculated, in a supercell of 48 atoms whose images lie 11.1 Å apart. There, at one mean-value k-point, away from Γ, VASP relaxed 33 defect structures with PBEsol, and then, with r²SCAN+rVV10, the best at each charge that the defect held. A relaxation stops, often at its first step in the second functional, once it is predicted to gain under 4 meV more in the first or 8 meV in the second, and that gain is counted. One that runs out of steps may have up to 50 meV left. The size correction (after Kumagai and Oba) uses a static permittivity of 9.2 to 16.2 by axis.", "The competing phases have Sm only as trivalent, so a real phase with another valence could raise the defect's least cost.", "At a charge of −1 or above, the vacancy's holes can bond the anions around it in many ways. So further starting structures brought those anions together, or moved one towards the empty site. The most promising new structures, if any, were also relaxed in r²SCAN+rVV10, and count where it finds them clearly lower. A still lower one isn't ruled out.", "The remaining notes are on the crystal's structure and ground state.", "Sm is calculated as trivalent, with its 4f electrons held in the core, so their moment and levels are left out. Its PAW file is pslibrary's, regenerated with an added f projector that was set by agreement with VASP.", "Sm's empty 4f level may really lie below the conduction band, and narrow the gap.", "The gap in r²SCAN+rVV10 is usually too narrow, unless a real 4f level lies inside it."], "caution": "Some of these results are doubtful; see the notes after them.", "values": {"host_band_gap_eV": 2.54, "stable_charges": [3, 1, -2, -3], "further_charges_may_be_stable": true, "transition_levels": [{"charges": "+3/+1", "above_valence_band_eV": 0.32, "below_conduction_band_eV": 2.22}, {"charges": "+1/-2", "above_valence_band_eV": 0.87, "below_conduction_band_eV": 1.67}, {"charges": "-2/-3", "above_valence_band_eV": 1.14, "below_conduction_band_eV": 1.4, "kind": "hole localised at the defect"}], "formation_energy_with_fermi_level_at_valence_band_top_eV": {"+3": 1.21, "+2": 1.54, "+1": 1.84, "0": 3.05, "-1": 3.69, "-2": 4.44, "-3": 5.58}, "formation_energy_with_fermi_level_in_mid_gap_eV": 1.77, "growth_for_these_energies": {"favours_the_defect": "most", "chemical_potentials_from_elements_at_0_K_eV": {"Sm": -5.88}, "in_equilibrium_with": ["solid NaSe₃ (structure by analogy)", "solid Na₂Se₃ (structure by analogy)"]}, "opposite_growth": {"chemical_potentials_from_elements_at_0_K_eV": {"Sm": -0.87}, "in_equilibrium_with": ["solid Na₂Se from the Materials Project", "solid NaSm₃Se₄ from Alexandria"], "adds_to_formation_energy_eV": 5.01}, "unpaired_electrons_outside_4f_shells": {"+3": 0, "+1": 0, "-2": 1, "-3": 0}, "capture_of_a_carrier": {"charge_before": 1, "captures": "electron", "zero_phonon_line_eV": 1.33, "relaxation_energy_eV": 1.24, "mean_phonon_energy_meV": 10, "huang_rhys_factor": 126.7, "classical_barrier_to_nonradiative_capture_eV": 0.0, "emission_peak_if_radiative_eV": null, "emission_width_at_300_K_eV": null}}, "structure": {"cell": {"a": 4.191, "c": 20.617}, "sites": [["Na", "3a", 0, 0, 0], ["Sm", "3b", 0, 0, 0.5], ["Se", "6c", 0, 0, 0.2458]], "relaxed_in": "r²SCAN+rVV10", "starting_structure": "a calculated one from the Materials Project"}, "ground_state": {"method": "r²SCAN+rVV10", "program": "our DFT code", "energy_above_hull_meV_per_atom": 0, "magnetic_order_without_4f_moments": "none"}, "notes_on_the_results": {"notes": ["Aligned by the mean electrostatic potential, HSE06's valence-band top lies 0.27 eV below r²SCAN+rVV10's, and its conduction-band bottom 0.17 eV above r²SCAN+rVV10's, whose gap is 2.10 eV with the supercell's settings. The 4f electrons of Sm are held in the core, so any band edge, level or trapping that they would bring is left out. Unless it is said below, a deep level stays put while those edges move, so its depth changes by that edge's shift.", "The level (+3/+1) takes more than one electron at once, but there the charge +2 lies 0.02 eV higher, so near that a negative U isn't shown. The level (+1/−2) takes more than one electron at once (negative U), and there the charge 0 lies 0.34 eV higher and −1 lies 0.11 eV higher. At the level (−2/−3) the hole is localised on a single Se (one with 3 Na and 2 Sm neighbours). Its energy is taken from the orbital that it empties, in the distorted cell with that orbital filled, since r²SCAN would spread it out, and moves with the valence-band top from r²SCAN to HSE06.", "At a charge of −3, its 6 nearest Se (at first 2.92 Å away) move about 0.15 Å outwards. At a charge of +1, one Se atom nearby moves 2.5 Å, into the empty site, and then has 4 Se at 2.59 to 2.89 Å. At a charge of +3, one Se atom nearby moves 3.3 Å, into the empty site, and then has 5 Se at 2.40 to 2.76 Å. At a charge of −2 the defect has the localised hole. 62% of its orbital is on one Se, with 18% in all on two more Se nearby. The first Se's 2 bonds to Sm, of 2.83 Å, lengthen by 0.13 Å, and its 3 bonds to Na, of 2.88 to 2.97 Å, lengthen by between 0.08 and 0.25 Å.", "At a charge of −1 it or the atoms near it can rearrange, but the best such structure that was found misses being stable by 0.11 eV where it comes nearest: its 6 nearest Se (at first 2.92 Å away) move by up to 0.2 Å outwards and 0.8 Å inwards, and two Se have formed a bond of 2.42 Å.", "At a charge of +1 the defect can capture an electron from the conduction-band bottom, which frees 1.33 eV. The atoms then move, by 9.8 amu^½ Å in mass-weighted distance, and give 1.24 eV to phonons, so the emission peaks at 0.09 eV. Of that relaxation, 0.17 eV is the correction for the cell's size, mostly for the ions' polarisation beyond it. The motion and its forces are only those within the cell. By the forces that set off that motion, the phonons' mean energy is 10 meV, and so the Huang–Rhys factor is 127. That makes the band 0.26 eV wide at half its height in the cold, and 0.60 eV at 300 K. The two states' parabolas cross 0.00 eV up, which is the classical barrier to capture without light. Any error in HSE06's gap passes into these energies. This capture is at the level (+1/0), 1.21 eV above the valence-band top and 1.33 eV below the conduction-band bottom. That isn't among the levels above, since the state at a charge of 0 misses being stable by 0.34 eV where it comes nearest. In that state, with one unpaired electron and 77% of the atoms' spin on two Se, one Se atom nearby moves 2.0 Å towards the site, and then has 1 Se at 2.37 Å. Stiff modes rule the phonons' mean energy, so the Huang–Rhys factor is a lower bound. By these energies so much of what the capture frees goes to phonons that it would hardly give light, so its peak and width are only for information. In our tests in GaN, this method's emission peaks were 0.15 to 0.9 eV too low.", "With the Fermi level at the conduction-band bottom, Na on Sm's site and a distant vacancy of Na together cost 0.9 eV less, so there this vacancy may turn into such a pair.", "With the Fermi level less than 0.68 eV below the conduction-band bottom its energy is below zero, so it would form until it had pushed the Fermi level back.", "The size correction reaches 1.7 eV, so the energy at a charge of −3 is less sure. At a charge of +1 and +3 it has in effect become Se on Sm's site beside a vacancy of Se. No barrier to that change was calculated, so a plain vacancy may persist, with other levels. Only the nearest neighbours are listed, so longer bonds may be left out. HSE06 often makes so wide a gap too narrow, by a few tenths of an eV or, in the widest, by over 2 eV, so levels may lie further from one edge or both than is given, and one just inside the true gap may be missed. The edges' error also passes into the formation energies of charged states, and of those with a shallow or localised carrier.", "The remaining notes are on the crystal's structure and ground state.", "An estimate puts this formula's other structure higher. It rests on a stored DFT result in VASP's r²SCAN+rVV10, shifted by a fit to the scale of our DFT code's r²SCAN+rVV10. Only the shift depends on a structure that a learned potential relaxed."]}, "run_times": {"this_property": ["Our DFT code, r²SCAN single point, 2 runs (4 atoms): 6 s (108 k-points) and 8 s (392 k-points) on 4 vCPUs (AMD EPYC).", "Our DFT code, r²SCAN single point with band energies, 3 runs (4 atoms): from 5 s (196 k-points, bands at 4 k-points) to 9 s (108 k-points, bands at 68 k-points) on 4 vCPUs (AMD EPYC), summing to 20 s.", "Our DFT code, HSE06 single point with band energies (4 atoms, 108 k-points, bands at 1 k-point): 18 s on 16 vCPUs (AMD EPYC).", "Our DFT code, r²SCAN DFPT Γ-point phonons, permittivity and Born charges with their ground state (4 atoms, 196 k-points, 256-point k-mesh for the field's response in a reduced basis, 1,944-point k-mesh for the sum of the electric susceptibility): 4.8 min on 4 vCPUs (AMD EPYC).", "pydefect, finite-size charge corrections, 47 runs: 2 to 5 s each on 4 vCPUs, summing to 2.4 min.", "Its runs, timed or not, include those on the perfect crystal, and any on an element, but not those behind its hull of competing phases."]}}